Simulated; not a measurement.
{"formula": "Nb14WAu", "space_group": "Cmmm", "property": "electric field gradients and quadrupole couplings", "method": {"name": "r²SCAN", "program": "dft", "known_error": "These runs use's own PAW data, which differ from the ground state's."}, "notes": ["The gradients are for atoms at rest. Vzz is the tensor's principal value of largest size. A coupling is the size of eQVzz/h, for the isotope's tabulated quadrupole moment Q (Stone, IAEA, INDC(NDS)-0833, 2021). A site's number counts its element's sites in the structure's order.", "Spin–orbit coupling is left out, which can move the gradients at and beside W and Au. In our tests it moved some heavy elements' by next to nothing, and Bi's in Bi₂Se₃ by over half.", "We haven't compared a gradient at W with measurement, so the known error doesn't cover it."], "caution": "Some of these results are doubtful; see the notes after them.", "values": {"sites": {"Nb1": {"Vzz_1e21_V_per_m2": -1.22, "asymmetry": 0.77, "isotope": "93Nb", "quadrupole_coupling_size_MHz": 9.43, "highest_NQR_line_MHz": 1.49}, "Nb2": {"Vzz_1e21_V_per_m2": -2.16, "asymmetry": 0.65, "isotope": "93Nb", "quadrupole_coupling_size_MHz": 16.7, "highest_NQR_line_MHz": 2.69}, "Nb3": {"Vzz_1e21_V_per_m2": -0.96, "asymmetry": 0.18, "isotope": "93Nb", "quadrupole_coupling_size_MHz": 7.42, "highest_NQR_line_MHz": 1.23}, "Nb4": {"Vzz_1e21_V_per_m2": -3.95, "asymmetry": 0.35, "isotope": "93Nb", "quadrupole_coupling_size_MHz": 30.6, "highest_NQR_line_MHz": 5.05}, "Nb5": {"Vzz_1e21_V_per_m2": 6.25, "asymmetry": 0.08, "isotope": "93Nb", "quadrupole_coupling_size_MHz": 48.4, "highest_NQR_line_MHz": 8.05}, "Nb6": {"Vzz_1e21_V_per_m2": -1.43, "asymmetry": 0.83, "isotope": "93Nb", "quadrupole_coupling_size_MHz": 11.0, "highest_NQR_line_MHz": 1.73}, "W": {"Vzz_1e21_V_per_m2": 33.6, "asymmetry": 0.09}, "Au": {"Vzz_1e21_V_per_m2": -8.37, "asymmetry": 0.39, "Vzz_axis": "along b", "isotope": "197Au", "quadrupole_coupling_size_MHz": 111, "highest_NQR_line_MHz": 56.7}}}, "structure": {"cell": {"a": 6.592, "b": 9.441, "c": 9.126}, "sites": [["Nb", "2a", 0, 0, 0], ["Nb", "2b", 0.5, 0, 0], ["Nb", "4e", 0.25, 0.25, 0], ["Nb", "4f", 0.25, 0.25, 0.5], ["Nb", "8n", 0, 0.2485, 0.2532], ["Nb", "8o", 0.2599, 0, 0.2501], ["W", "2c", 0.5, 0, 0.5], ["Au", "2d", 0, 0, 0.5]], "relaxed_in": "r²SCAN", "starting_structure": "a calculated one from the Alexandria database"}, "ground_state": {"method": "r²SCAN", "program": "dft", "energy_above_hull_meV_per_atom": 15, "magnetic_order": "none"}, "notes_on_the_results": {"notes": ["By Löwdin's projections in the DFT code, Au's d orbitals hold 9.41 electrons, and dxy + dx²−y² − (dxz + dyz)/2 − dz² is 0.00, with z along the axis of Vzz. These counts move charge from anions to cations, so they compare only between sites with like neighbours, and to about 0.03 electron. A positive imbalance makes Vzz more positive, but uneven p orbitals, which aren't counted, often outweigh it.", "The gradient at Au is less sure than the known error says. Those of linear gold(I) were 11 to 38% too small, and those of square-planar gold(III) up to 1.9 mm/s off, most of all where the measured one is near zero.", "At Nb1, Nb2, Nb3, Nb4, Nb5, Nb6 and W, a coarser mesh of k-points may change the gradient by up to a quarter, or by 0.04 × 10²¹ V/m² where it is small.", "Where the asymmetry is near 1, Vzz's sign and axis say little."]}, "run_times": {"this_property": ["r²SCAN single point with electric field gradients (16 atoms, 847 k-points): 3.9 min on 4 vCPUs (Intel Xeon).", "r²SCAN single point with electric field gradients on a coarser k-mesh as a check (16 atoms, 360 k-points): 70 s on 4 vCPUs (Intel Xeon).", "r²SCAN single point (16 atoms, 768 k-points): 32 s on 16 vCPUs (AMD EPYC).", "Together these used 29 vCPU-minutes."]}}